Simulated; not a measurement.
{"formula": "Hg2Os2O7", "space_group": "Fd-3m", "property": "Bader charges", "method": {"name": "r²SCAN, with Bader's analysis of the density", "program": "our DFT code", "known_error": "In our tests on over 100 crystals, our DFT code's and VASP's mean charges of an element differed by 0.01 e in the median, and by about 0.3 e at most, in perchlorates, where our DFT code's match a calculation with all the electrons."}, "notes": ["Sites are numbered by element in the order of the structure's list, and are given only where an element's atoms differ by 0.05 e or more.", "A Bader charge is not an oxidation state: in a salt it's usually smaller, and in an alloy it also counts how the atoms share the space.", "Our own script averages the atoms' charges, and gives any maximum of the density on a bond between two like atoms of a non-metal or metalloid to those atoms.", "Electrons between the atoms, as in an electride, count as an atom's unless the density has a maximum there.", "The values leave out spin–orbit coupling.", "The remaining notes are on the crystal's structure and ground state.", "Without a U, r²SCAN can turn an insulating oxide or halide with moments into a metal.", "The magnetic orders were compared without spin–orbit coupling, which is strong on Os, and can change which is lowest.", "r²SCAN can give a metal moments that are too large, or that the real one lacks, and can choose the wrong order."], "caution": "The crystal's structure or ground state is in some doubt; see the notes after the results.", "structure": {"origin_choice": 2, "cell": {"a": 10.285}, "sites": [["Hg", "16c", 0, 0, 0], ["Os", "16d", 0.5, 0.5, 0.5], ["O", "8a", 0.125, 0.125, 0.125], ["O", "48f", 0.4348, 0.125, 0.125]], "relaxed_in": "r²SCAN", "starting_structure": "a calculated one from the Materials Project"}, "values": {"mean_charges_e": {"Hg": 1.11, "Os": 2.42, "O": -1.01}, "charges_of_unlike_sites_e": {"O1": -0.92, "O2": -1.02}, "mean_basin_volumes_Å3": {"Hg": 17.9, "Os": 10.6, "O": 11.3}}, "ground_state": {"method": "r²SCAN", "program": "our DFT code", "energy_above_hull_meV_per_atom": 0, "magnetic_order": "antiferromagnetic"}, "notes_on_the_results": {"notes": ["The remaining notes are on the crystal's structure and ground state.", "In its magnetic order, a distortion shifts atoms by up to 0.06 Å, which is averaged out in the structure that is given."]}, "run_times": {"this_property": ["Our DFT code, r²SCAN single point with Bader charges (44 atoms, 245 k-points, spin-polarised): 99 s on 16 vCPUs (AMD EPYC)."]}}